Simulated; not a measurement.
{"formula": "Rb2U3TcO12", "space_group": "R-3m", "property": "electric field gradients and quadrupole couplings", "method": {"name": "r²SCAN", "program": "dft", "known_error": "In our tests on 74 crystals, none a known magnet or with a U, 83 quadrupole couplings lay typically 10% from the measured ones, but small ones can be far off, and in four salts with nearly degenerate d orbitals Fe's Mössbauer splittings were mostly 1.6 to 3 times too large."}, "notes": ["The gradients are for atoms at rest. Vzz is the tensor's principal value of largest size. A coupling is the size of eQVzz/h, for the isotope's tabulated quadrupole moment Q (Stone, IAEA, INDC(NDS)-0833, 2021). A site's number counts its element's sites in the structure's order.", "Spin–orbit coupling is left out, which can move the gradients at and beside U. In our tests it moved some heavy elements' by next to nothing, and Bi's in Bi₂Se₃ by over half.", "The gradients are those of the magnetic state, whose order, uneven filling of the orbitals or slight distortion can give a site a gradient or an asymmetry that the structure's symmetry forbids. Where it makes a site's atoms differ, the largest is given. An NQR line leaves out the hyperfine field of that order, which would split it.", "The remaining notes are on the crystal's structure and ground state.", "With spin–orbit coupling a gap in r²SCAN is usually too narrow, so it needn't be nearer the real one than the gap without.", "r²SCAN can choose the wrong magnetic order, or give one to a crystal that really has none."], "caution": "Some of these results are doubtful; see the notes after them.", "values": {"sites": {"Rb": {"Vzz_1e21_V_per_m2": 0.164, "asymmetry": 0.0, "Vzz_axis": "along c", "isotope": "87Rb", "quadrupole_coupling_size_MHz": 0.529, "highest_NQR_line_MHz": 0.264}, "U": {"Vzz_1e21_V_per_m2": null}, "Tc": {"Vzz_1e21_V_per_m2": 0.88, "asymmetry": 0.0, "isotope": "99Tc", "quadrupole_coupling_size_MHz": 2.75, "highest_NQR_line_MHz": 0.458}, "O1": {"Vzz_1e21_V_per_m2": 4.43, "asymmetry": 0.33, "isotope": "17O", "quadrupole_coupling_size_MHz": 2.74, "highest_NQR_line_MHz": 0.806}, "O2": {"Vzz_1e21_V_per_m2": 1.97, "asymmetry": 0.73, "isotope": "17O", "quadrupole_coupling_size_MHz": 1.22, "highest_NQR_line_MHz": 0.338}}}, "structure": {"cell": {"a": 7.867, "c": 18.056}, "sites": [["Rb", "6c", 0, 0, 0.3677], ["U", "9d", 0.5, 0, 0.5], ["Tc", "3a", 0, 0, 0], ["O", "18h", 0.1206, 0.8794, 0.9388], ["O", "18h", 0.1275, 0.8725, 0.1947]], "relaxed_in": "r²SCAN", "starting_structure": "a calculated one from the Alexandria database"}, "ground_state": {"method": "r²SCAN", "program": "dft", "energy_above_hull_meV_per_atom": 43, "magnetic_order": "ferromagnetic", "kind_of_order_is_decided_in_this_method": false}, "notes_on_the_results": {"notes": ["In 10²¹ V/m², Vzz comes out as +8.63 (asymmetry 0.96) at U. That isn't given as a value, since the f shell may be partly filled, and this calculation can't be relied on for which of its orbitals are filled.", "Where the asymmetry is near 1, Vzz's sign and axis say little.", "The remaining notes are on the crystal's structure and ground state.", "The magnetic order is undecided, since the lowest states are too close to rank with confidence.", "The gap depends on the order: in r²SCAN and on the same k-points, another state, with opposed spins and no net moment, has a gap that is 0.06 eV wider.", "Without a U, the gap in r²SCAN of a compound with moments on an open d shell can be several times too narrow."]}, "run_times": {"this_property": ["r²SCAN single point with electric field gradients (18 atoms, 128 k-points, spin-polarised): 38 s on 16 vCPUs (Intel Xeon)."]}}